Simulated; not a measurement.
{"formula": "Ba6Hf5S16", "space_group": "I4/mmm", "property": "infrared spectrum", "method": {"name": "r²SCAN+rVV10, from the harmonic vibrations at Γ and the Born charges, with the response to a field in r²SCAN", "program": "dft", "known_error": "In our tests of r²SCAN on 200 measured infrared and Raman lines of 41 crystals, half of the frequencies were within 1.6% and nine in ten within 7%, soft ones worst, but no intensity was compared with a measurement."}, "notes": ["Only a few kinds of bond are examined in naming a mode's motion, so it may also stretch others.", "The lines are at their harmonic, transverse frequencies. Stability away from Γ wasn't calculated. Intensities are areas, averaged over directions and for a mole of the formula as it's written. A relative one has the largest as 100, and is null where symmetry forbids the line. Brackets give the direction of the field that is absorbed. Only the main shares of the kinetic energy are given.", "The values leave out spin–orbit coupling."], "caution": "Some of these results are doubtful; see the notes after them.", "structure": {"cell": {"a": 4.968, "c": 55.343}, "sites": [["Ba", "4e", 0, 0, 0.2821], ["Ba", "4e", 0, 0, 0.3672], ["Ba", "4e", 0, 0, 0.4555], ["Hf", "2a", 0, 0, 0], ["Hf", "4e", 0, 0, 0.0903], ["Hf", "4e", 0, 0, 0.1813], ["S", "4c", 0, 0.5, 0], ["S", "4e", 0, 0, 0.045], ["S", "4e", 0, 0, 0.135], ["S", "4e", 0, 0, 0.2261], ["S", "8g", 0, 0.5, 0.0897], ["S", "8g", 0, 0.5, 0.1788]], "relaxed_in": "r²SCAN+rVV10", "starting_structure": "a calculated one from the Materials Project"}, "values": {"infrared_active_lines": 25, "strongest_line_cm-1": 80, "its_intensity_km_per_mol": 7122, "total_intensity_km_per_mol": 25390, "highest_polar_longitudinal_frequency_cm-1": 422, "lines": [{"frequency_cm-1": 23, "symmetry": "Eg", "relative_intensity": null, "raman_active": true, "kinetic_energy": "Hf 42%, Ba 41%, S 16%"}, {"frequency_cm-1": 26, "symmetry": "Eu (⊥ c)", "relative_intensity": 0, "raman_active": false, "kinetic_energy": "Ba 44%, Hf 42%"}, {"frequency_cm-1": 36, "symmetry": "Eg", "relative_intensity": null, "raman_active": true, "kinetic_energy": "Ba 47%, Hf 42%"}, {"frequency_cm-1": 39, "symmetry": "Eu (⊥ c)", "relative_intensity": 0, "raman_active": false, "kinetic_energy": "Ba 57%, Hf 36%"}, {"frequency_cm-1": 46, "symmetry": "Eg", "relative_intensity": null, "raman_active": true, "kinetic_energy": "Ba 99%"}, {"frequency_cm-1": 53, "symmetry": "Eu (⊥ c)", "relative_intensity": 0, "raman_active": false, "kinetic_energy": "Hf 50%, Ba 45%"}, {"frequency_cm-1": 54, "symmetry": "A2u (∥ c)", "relative_intensity": 0, "raman_active": false, "kinetic_energy": "Ba 75%"}, {"frequency_cm-1": 54, "symmetry": "A1g", "relative_intensity": null, "raman_active": true, "kinetic_energy": "Ba 69%, S 16%, Hf 15%"}, {"frequency_cm-1": 55, "symmetry": "Eu (⊥ c)", "relative_intensity": 3, "raman_active": false, "kinetic_energy": "Ba 56%, Hf 38%"}, {"frequency_cm-1": 55, "symmetry": "Eg", "relative_intensity": null, "raman_active": true, "kinetic_energy": "Ba 50%, Hf 46%"}, {"frequency_cm-1": 66, "symmetry": "Eu (⊥ c)", "relative_intensity": 2, "raman_active": false, "kinetic_energy": "Ba 49%, Hf 36%"}, {"frequency_cm-1": 67, "symmetry": "Eg", "relative_intensity": null, "raman_active": true, "kinetic_energy": "Ba 52%, Hf 38%"}, {"frequency_cm-1": 68, "symmetry": "A2u (∥ c)", "relative_intensity": 0, "raman_active": false, "kinetic_energy": "Ba 48%, Hf 40%"}, {"frequency_cm-1": 74, "symmetry": "A1g", "relative_intensity": null, "raman_active": true, "kinetic_energy": "Hf 65%, Ba 26%"}, {"frequency_cm-1": 80, "symmetry": "Eu (⊥ c)", "relative_intensity": 100, "raman_active": false, "kinetic_energy": "S 76%, Hf 24%"}, {"frequency_cm-1": 80, "symmetry": "A2u (∥ c)", "relative_intensity": 0, "raman_active": false, "kinetic_energy": "Ba 76%, Hf 18%"}, {"frequency_cm-1": 82, "symmetry": "A1g", "relative_intensity": null, "raman_active": true, "kinetic_energy": "Ba 97%"}, {"frequency_cm-1": 88, "symmetry": "Eg", "relative_intensity": null, "raman_active": true, "kinetic_energy": "S 88%"}, {"frequency_cm-1": 88, "symmetry": "Eu (⊥ c)", "relative_intensity": 10, "raman_active": false, "kinetic_energy": "S 88%"}, {"frequency_cm-1": 91, "symmetry": "Eu (⊥ c)", "relative_intensity": 0, "raman_active": false, "kinetic_energy": "S 93%"}, {"frequency_cm-1": 99, "symmetry": "Eg", "relative_intensity": null, "raman_active": true, "kinetic_energy": "S 89%"}, {"frequency_cm-1": 101, "symmetry": "A1g", "relative_intensity": null, "raman_active": true, "kinetic_energy": "Ba 92%"}, {"frequency_cm-1": 102, "symmetry": "B2u", "relative_intensity": null, "raman_active": false, "kinetic_energy": "S 100%"}, {"frequency_cm-1": 105, "symmetry": "Eu (⊥ c)", "relative_intensity": 0, "raman_active": false, "kinetic_energy": "S 96%"}, {"frequency_cm-1": 112, "symmetry": "A2u (∥ c)", "relative_intensity": 21, "raman_active": false, "kinetic_energy": "S 35%, Hf 34%, Ba 31%"}, {"frequency_cm-1": 113, "symmetry": "A1g", "relative_intensity": null, "raman_active": true, "kinetic_energy": "Hf 75%, S 19%"}, {"frequency_cm-1": 116, "symmetry": "B1g", "relative_intensity": null, "raman_active": true, "kinetic_energy": "S 100%"}, {"frequency_cm-1": 117, "symmetry": "A2u (∥ c)", "relative_intensity": 35, "raman_active": false, "kinetic_energy": "S 53%, Hf 37%"}, {"frequency_cm-1": 119, "symmetry": "Eu (⊥ c)", "relative_intensity": 19, "raman_active": false, "kinetic_energy": "S 89%"}, {"frequency_cm-1": 119, "symmetry": "Eg", "relative_intensity": null, "raman_active": true, "kinetic_energy": "S 90%"}, {"frequency_cm-1": 125, "symmetry": "B2u", "relative_intensity": null, "raman_active": false, "kinetic_energy": "S 100%"}, {"frequency_cm-1": 127, "symmetry": "Eg", "relative_intensity": null, "raman_active": true, "kinetic_energy": "S 98%"}, {"frequency_cm-1": 130, "symmetry": "A2u (∥ c)", "relative_intensity": 0, "raman_active": false, "kinetic_energy": "Hf 66%, S 20%"}, {"frequency_cm-1": 135, "symmetry": "Eu (⊥ c)", "relative_intensity": 0, "raman_active": false, "kinetic_energy": "S 100%"}, {"frequency_cm-1": 140, "symmetry": "B1g", "relative_intensity": null, "raman_active": true, "kinetic_energy": "S 100%"}, {"frequency_cm-1": 141, "symmetry": "B2u", "relative_intensity": null, "raman_active": false, "kinetic_energy": "S 100%"}, {"frequency_cm-1": 143, "symmetry": "Eg", "relative_intensity": null, "raman_active": true, "kinetic_energy": "S 100%"}, {"frequency_cm-1": 199, "symmetry": "A1g", "relative_intensity": null, "raman_active": true, "kinetic_energy": "S 81%, Hf 16%"}, {"frequency_cm-1": 200, "symmetry": "A2u (∥ c)", "relative_intensity": 0, "raman_active": false, "kinetic_energy": "S 78%, Hf 19%"}, {"frequency_cm-1": 203, "symmetry": "A2u (∥ c)", "relative_intensity": 0, "raman_active": false, "kinetic_energy": "S 78%, Hf 20%"}, {"frequency_cm-1": 207, "symmetry": "A1g", "relative_intensity": null, "raman_active": true, "kinetic_energy": "S 81%"}, {"frequency_cm-1": 315, "symmetry": "A2u (∥ c)", "relative_intensity": 46, "raman_active": false, "kinetic_energy": "S 96%", "motion": "stretches Hf–S"}, {"frequency_cm-1": 346, "symmetry": "A1g", "relative_intensity": null, "raman_active": true, "kinetic_energy": "S 93%", "motion": "stretches Hf–S"}, {"frequency_cm-1": 347, "symmetry": "Eu (⊥ c)", "relative_intensity": 25, "raman_active": false, "kinetic_energy": "S 96%", "motion": "stretches Hf–S"}, {"frequency_cm-1": 347, "symmetry": "Eg", "relative_intensity": null, "raman_active": true, "kinetic_energy": "S 96%", "motion": "stretches Hf–S"}, {"frequency_cm-1": 348, "symmetry": "Eu (⊥ c)", "relative_intensity": 0, "raman_active": false, "kinetic_energy": "S 96%", "motion": "stretches Hf–S"}, {"frequency_cm-1": 349, "symmetry": "Eg", "relative_intensity": null, "raman_active": true, "kinetic_energy": "S 96%", "motion": "stretches Hf–S"}, {"frequency_cm-1": 349, "symmetry": "Eu (⊥ c)", "relative_intensity": 88, "raman_active": false, "kinetic_energy": "S 96%", "motion": "stretches Hf–S"}, {"frequency_cm-1": 391, "symmetry": "A2u (∥ c)", "relative_intensity": 6, "raman_active": false, "kinetic_energy": "S 94%", "motion": "stretches Hf–S"}, {"frequency_cm-1": 413, "symmetry": "A1g", "relative_intensity": null, "raman_active": true, "kinetic_energy": "S 94%", "motion": "stretches Hf–S"}, {"frequency_cm-1": 421, "symmetry": "A2u (∥ c)", "relative_intensity": 0, "raman_active": false, "kinetic_energy": "S 96%", "motion": "stretches Hf–S"}, {"frequency_cm-1": 428, "symmetry": "A1g", "relative_intensity": null, "raman_active": true, "kinetic_energy": "S 98%", "motion": "stretches Hf–S"}]}, "ground_state": {"method": "r²SCAN+rVV10", "program": "dft", "energy_above_hull_meV_per_atom": 17, "magnetic_order": "none"}, "notes_on_the_results": {"notes": ["By symmetry, the optical modes are 10A1g + 2B1g + 12Eg, seen in Raman spectra alone; 11A2u + 14Eu, seen in infrared spectra alone; and 3B2u, seen in neither.", "The second strongest line, at 349 cm⁻¹, is 88% as strong as the strongest, so a small error could make them change places.", "The Born charges, as means over directions and each element's atoms, are 2.84 for Ba, 7.14 for Hf and −3.29 for S. A line's dipole needn't follow from the mean Born charges, since their principal values run from −6.08 to −1.90 for S.", "The remaining notes are on the crystal's structure and ground state.", "At its size, the gap in r²SCAN+rVV10 is typically 20 to 40% too narrow, by our tests, and can be under half the real one."]}, "run_times": {"this_property": ["r²SCAN+rVV10 finite-difference Γ-point phonons with their ground state, 2 runs (27 atoms): 5.0 min (49 k-points) and 9.6 min (169 k-points) on 16 vCPUs (AMD EPYC).", "r²SCAN DFPT permittivity and Born charges with their ground state (27 atoms, 49 k-points, further k-points of its own for the field's response): 4.1 min on 16 vCPUs (AMD EPYC).", "Together these used 5.0 vCPU-hours."]}}